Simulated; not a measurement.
{"formula": "Sr2AgGa3Ge4", "space_group": "P-4m2", "property": "relaxed structure and formation energy", "method": {"name": "r²SCAN", "program": "dft", "known_error": "On alloys and other crystals with few anions or none in our tests, it missed measured formation enthalpies by 0.05 eV per atom and volumes by 1.5% on average. Its competing phases and elements may have used any of our builds. Put on one zero, their energies agreed within 0.13 meV per atom in nine of ten, but about one magnetic run in fifty ended in another state."}, "notes": ["A learned potential took the relaxation's first steps, and DFT finished it. No distortion of lower symmetry was looked for, except any that an order of spins or orbitals brings, so the crystal may be unstable against one.", "The hull is built from a list of measured and predicted phases of these elements, in the same method. Most of those were relaxed by a learned potential and then loosely by DFT, which in a few left the potential's cell as it was.", "In our tests the cohesive energies of 22 transition metals missed by 0.4 eV per atom on average, and a compound carries its elements' errors in proportion.", "The states at the Fermi level are averaged over about 0.1 eV.", "A label such as Ga1 counts that element's sites, in the structure's order.", "The formation energy is relative to fcc Sr (ferromagnetic in r²SCAN, unlike the real metal; the moments lower that metal by about 8 meV per Sr atom), fcc Ag, α-Ga and diamond Ge.", "Our list of phases has no other structure of this formula, so none was compared."], "values": {"formation_energy_eV_per_atom": -0.348, "energy_above_hull_meV_per_atom": 64, "cohesive_energy_eV_per_atom": 3.4, "band_gap_eV": 0.0, "states_at_fermi_level_per_eV_per_atom": 0.29, "unenhanced_sommerfeld_coefficient_mJ_per_K2_per_mol_of_atoms": 0.68, "density_g_per_cm3": 5.99, "volume_Å3_per_atom": 21.69, "magnetic_order": "none", "dimensions_of_bonding": 3, "is_polar": false, "nearest_neighbours_Å": {"Ga–Ge": 2.49, "Ag–Ge": 2.67, "Sr–Ag": 3.43}, "neighbours": {"Sr": "2 Ag at 3.43 Å, 6 Ga (2 at 3.43 and 4 at 3.51 Å) and 8 Ge (4 at 3.45 and 4 at 3.47 Å) [1 more Ge at 3.89 Å]", "Ag": "4 Ge at 2.67 Å, 4 Ga at 3.26 Å and 4 Sr at 3.43 Å", "Ga1": "4 Ge at 2.67 Å, 4 Ag at 3.26 Å and 4 Sr at 3.43 Å", "Ga2": "5 Ge (1 at 2.49 and 4 at 2.62 Å) and 4 Sr at 3.51 Å", "Ge1 and Ge2": "4 Ga at 2.62 Å, 4 Ge at 3.26 Å and 4 Sr at 3.45 Å", "Ge3": "3 Ga (1 at 2.49 and 2 at 2.67 Å), 2 Ag at 2.67 Å and 4 Sr at 3.47 Å [1 more Sr at 3.89 Å]"}, "lowest_mixture_of_other_formulas": [{"formula": "SrGa2Ge3", "space_group": "Cmc2_1", "share_of_atoms": 0.567, "formation_energy_eV_per_atom": -0.362, "structure_is_by_analogy": true}, {"formula": "Sr2AgGe3", "space_group": "Fmmm", "share_of_atoms": 0.233, "formation_energy_eV_per_atom": -0.6, "structure_is_from": "OQMD"}, {"formula": "SrGa4", "space_group": "I4/mmm", "share_of_atoms": 0.139, "formation_energy_eV_per_atom": -0.479, "structure_is_from": "the Materials Project"}, {"formula": "Ag", "share_of_atoms": 0.061}], "energy_above_that_mixture_meV_per_atom": 64}, "structure": {"cell": {"a": 4.61, "c": 10.205}, "sites": [["Sr", "2g", 0, 0.5, 0.2483], ["Ag", "1a", 0, 0, 0], ["Ga", "1b", 0.5, 0.5, 0], ["Ga", "2g", 0, 0.5, 0.6229], ["Ge", "1c", 0.5, 0.5, 0.5], ["Ge", "1d", 0, 0, 0.5], ["Ge", "2g", 0, 0.5, 0.8671]], "relaxed_in": "r²SCAN", "before_relaxation": {"source": "a calculated one from the Alexandria database", "space_group": "P-4m2", "cell": {"a": 4.644, "c": 10.388}, "sites": [["Sr", "2g", 0, 0.5, 0.2469], ["Ag", "1a", 0, 0, 0], ["Ga", "1b", 0.5, 0.5, 0], ["Ga", "2g", 0, 0.5, 0.6259], ["Ge", "1c", 0.5, 0.5, 0.5], ["Ge", "1d", 0, 0, 0.5], ["Ge", "2g", 0, 0.5, 0.8685]]}}, "notes_on_the_results": {"notes": ["No moments survive from a start with parallel spins.", "Its electrons could fill whole bands, but these overlap the next by at least 1.84 eV."]}, "run_times": {"relaxation_and_ground_state": ["The learned potential PET-MAD, first guess at the structure, which DFT may not use (10 atoms): 12 s on 4 vCPUs (AMD EPYC).", "r²SCAN single point, 4 runs (10 atoms): from 12 s (144 k-points, light settings) to 26 s (432 k-points) on 4 vCPUs (AMD EPYC), summing to 76 s.", "r²SCAN relaxation, 2 runs (10 atoms): 12 s (192 k-points, 5 steps) and 15 s (432 k-points, 4 steps) on 16 vCPUs (AMD EPYC).", "r²SCAN single point with band energies (10 atoms, 196 k-points, bands at 121 k-points): 19 s on 16 vCPUs (AMD EPYC).", "Together these used 18 vCPU-minutes."]}}